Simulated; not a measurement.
{"material": "amorphous SiO₂/largely crystalline HfO₂ with an oxide layer of Gd, at 3.6×10¹⁴ cations/cm²", "family": "thinner and thicker dipole layers between amorphous silica and largely crystalline hafnia", "design": {"dopant": "Gd", "codopant": null, "share": 50, "cations": 4}, "added_cations_1e14_per_cm2": {"Gd": 3.63}, "method": "Learned potentials made this structure. NEP89 quenched the two films, and PET-MAD relaxed them, and then, with every mass set to 25 u, melted the middle of the stack at 5000 K, held it at 3200 K for 4.5 ps, cooled it to 1400 K in 9 ps and then to 100 K, and relaxed it. r²SCAN in VASP at 420 eV (PAW, Γ point, dipole correction) then relaxed it for up to 12 steps, towards 0.12 eV/Å. Atoms tagged 0 stayed where the potentials put them, and those tagged 2 moved as one body. A threshold shift is the vacuum step of a blank, which is the same stack with a layer of HfO₂, less this stack's. The learned potential is poor for open 4f shells, so it melted Y in place of Gd, and only the DFT relaxation tells the two apart. There Gd is trivalent, with its 4f electrons held in the core, so their levels are left out of the gap. Our DFT code has no PAW file of Eu, Gd or Yb with 4f in the core, so VASP calculated these cells. The undoped ones are our DFT code's. The blank's layer has as many cations as this one. What HSE06 adds to the blank is taken from a blank with eight. No cell was tested for whether bonds still join the silica to the hafnia.", "check_against_measurements": "At this dose the method failed its check. With La, Al and Y, mean shifts from the blank were 0.165 V off, where predicting no shift gives 0.166, though the three came out in the measured order. From the stack with no layer, which wasn't the check's zero, they were 0.05 V off. The measured values were interpolated or scaled from other doses, and the other elements and quantities are unchecked at this one. Measured with Gd alone, in other stacks: about −0.35 V from a cap of unknown dose, though +0.11 V without the gate's silicon overlayer (Caraveo-Frescas et al., Applied Physics Letters, 2012).", "limits": "There is no silicon channel, gate metal or fixed charge, and the layer was put at the interface by hand. The potentials have no explicit long-range electrostatics. PET-MAD's energies favour large dipoles more than r²SCAN's do, so it probably exaggerates differences between layers. The slab's free faces can set its gap. The melt's height is fixed by an assumed volume for each oxide, which the added thickness mostly repeats.", "note": "This is one small glass. Its step scatters from glass to glass by 0.6 to 1.2 V, depending on the layer, so only the mean of many is a prediction. A state's shares are of its weight inside VASP's PAW spheres, and another division would give other shares.", "zero_of_the_shifts": "The blank only adds HfO₂ to HfO₂, which should shift nothing, yet its vacuum step lies 0.21 ± 0.05 V from that of the stack with no layer, for an unknown cause. So the zero of these shifts is unsure by about that much, and those from the blank were mostly more negative than the measured ones.", "threshold_shift_of_all_cells_V": {"mean": -0.266, "standard_error": 0.08, "cells": 127, "mean_from_the_stack_with_no_layer": -0.051}, "r2SCAN": {"vacuum_step_hafnia_less_silica_eV": -1.266, "slab_gap_eV": 3.754, "highest_filled_state_shares": {"O": 0.96, "Si": 0.01, "Hf": 0.02, "Gd": 0.02}, "lowest_empty_state_shares": {"O": 0.15, "Si": 0.0, "Hf": 0.85, "Gd": 0.0}, "threshold_shift_V": 0.307, "largest_force_left_eV_per_angstrom": 0.419, "dopants": {"Gd": {"effective_coordination_number": 4.8, "oxygen_bond_angstrom": 2.263, "share_of_its_oxygens_on_Si": 0.41, "share_of_its_oxygens_on_Hf": 0.65}}, "Si_O_Si_bridges": 45, "oxygens_on_one_Si": 6, "O_O_bonds": 0}, "structure_from_the_learned_potentials": {"cell_angstrom": [10.5, 10.5, 28.0], "elements": "O O O Si O O Si Si O O O O O O Si O O Si Si O O O Si O O Si Si Si Si O O O Si Si O O O O O O O O O Si O Si O O O O O O Si Si Si O Si O Si O Si O O Si O Si Si O O O O O O O Hf O O O Hf O O O Hf O O O O Hf Hf Hf O Hf Hf Hf O Hf Hf O Hf O Hf Hf O O O Hf Hf O O O O O Hf O O O Hf O O O Hf Hf O Hf O Hf Hf O O O O O O O O O Hf O O O O O O O Gd O O Gd Gd O Gd O O O", "tags": "0010101110110011100001100000111101010111100011001100110001111111000011002121222112111212221121211121112122122111121222122221211111122211222212121111111111", "positions_angstrom": [[1.993, 1.491, 8.985], [4.124, 2.274, 7.588], [8.596, 8.834, 10.169], [9.264, 4.665, 6.064], [8.06, 0.489, 13.193], [5.684, 2.677, 5.557], [4.801, 10.015, 9.621], [3.749, 4.06, 11.31], [8.299, 0.885, 10.432], [8.797, 4.752, 7.618], [8.982, 8.83, 14.998], [1.054, 5.79, 9.867], [2.145, 7.383, 8.048], [10.11, 0.345, 8.74], [6.454, 5.462, 10.636], [10.18, 9.218, 12.656], [3.44, 3.607, 9.814], [0.971, 0.713, 7.977], [4.201, 2.12, 5.982], [4.209, 0.537, 5.62], [8.827, 8.846, 6.073], [3.906, 2.694, 12.26], [8.708, 10.246, 9.347], [0.707, 1.694, 6.695], [6.186, 9.282, 6.053], [2.077, 8.446, 6.815], [9.853, 7.606, 6.383], [4.667, 9.713, 6.441], [4.779, 1.371, 11.741], [6.571, 7.022, 10.301], [7.694, 5.046, 11.614], [6.612, 4.632, 9.237], [0.854, 7.152, 9.013], [8.92, 4.02, 11.387], [7.365, 2.613, 7.687], [5.048, 5.007, 11.331], [4.688, 10.034, 8.029], [3.814, 9.004, 10.408], [2.066, 9.482, 12.167], [0.732, 8.337, 10.157], [4.439, 0.025, 12.594], [10.065, 7.369, 8.009], [2.804, 2.816, 5.409], [7.881, 3.848, 8.605], [4.478, 1.031, 10.184], [7.827, 1.343, 11.886], [1.689, 9.894, 7.42], [1.978, 3.761, 7.686], [10.342, 4.615, 11.809], [7.088, 8.46, 12.459], [3.549, 8.567, 6.14], [7.71, 10.076, 8.077], [3.639, 9.142, 12.038], [1.095, 5.558, 11.484], [2.926, 2.761, 8.555], [8.186, 3.61, 5.39], [1.425, 3.113, 6.301], [6.235, 9.626, 10.217], [10.279, 9.514, 14.281], [6.834, 9.838, 16.845], [7.152, 8.441, 10.891], [8.692, 2.702, 12.319], [6.294, 1.876, 11.85], [0.835, 8.51, 11.779], [9.304, 6.249, 5.647], [7.235, 2.443, 6.065], [7.643, 9.903, 6.466], [7.726, 0.898, 5.774], [8.87, 3.504, 9.848], [2.462, 4.792, 11.99], [0.268, 4.088, 5.73], [0.856, 7.983, 5.832], [8.356, 4.799, 22.557], [10.421, 0.609, 14.766], [1.812, 3.046, 22.181], [9.431, 2.756, 16.864], [8.353, 1.299, 22.553], [0.34, 10.047, 20.796], [9.726, 8.296, 21.082], [4.226, 1.36, 18.918], [9.542, 10.118, 17.128], [0.338, 3.048, 20.794], [5.516, 8.286, 17.308], [1.571, 10.102, 17.045], [1.689, 4.771, 18.255], [3.063, 10.054, 20.598], [4.131, 8.353, 18.955], [1.812, 10.047, 22.183], [1.812, 6.545, 22.177], [7.063, 6.546, 22.185], [6.708, 6.258, 17.266], [2.859, 3.03, 18.38], [4.478, 8.299, 21.079], [2.996, 10.158, 18.454], [3.106, 8.299, 22.549], [8.099, 9.956, 18.49], [8.361, 6.621, 18.421], [7.003, 8.237, 18.759], [7.059, 3.046, 22.182], [1.896, 5.288, 15.331], [8.246, 2.911, 18.5], [0.244, 4.629, 16.308], [0.663, 1.298, 22.609], [6.645, 3.434, 17.417], [3.106, 4.796, 22.547], [9.726, 1.297, 21.082], [0.351, 1.198, 17.268], [5.915, 8.3, 22.61], [5.588, 3.046, 20.791], [7.018, 1.211, 18.597], [1.712, 1.414, 18.759], [4.154, 2.9, 16.723], [5.727, 1.276, 17.036], [3.065, 6.548, 20.593], [9.817, 6.477, 16.894], [5.591, 6.548, 20.795], [4.474, 1.296, 21.082], [0.665, 4.8, 22.607], [1.601, 7.856, 18.101], [8.314, 10.047, 20.598], [7.061, 10.047, 22.181], [9.724, 4.797, 21.082], [8.356, 8.297, 22.555], [5.303, 4.847, 16.946], [0.665, 8.294, 22.608], [2.795, 6.423, 18.554], [0.169, 8.435, 16.836], [9.914, 4.04, 14.709], [4.04, 6.634, 17.003], [4.38, 10.135, 17.016], [6.702, 1.495, 15.359], [8.313, 6.547, 20.599], [0.341, 6.546, 20.788], [5.914, 4.797, 22.606], [9.552, 1.31, 18.984], [9.516, 8.277, 18.894], [4.477, 4.797, 21.077], [5.912, 1.296, 22.608], [3.059, 3.042, 20.594], [3.105, 1.298, 22.557], [4.287, 4.711, 18.831], [8.31, 3.05, 20.597], [5.405, 8.086, 15.313], [5.592, 10.048, 20.789], [8.788, 2.147, 14.669], [1.055, 6.955, 12.283], [0.976, 8.572, 14.97], [3.583, 6.953, 14.753], [2.985, 3.507, 14.882], [4.61, 4.933, 15.021], [6.983, 9.408, 14.399], [1.548, 2.812, 16.517], [3.993, 7.854, 12.87], [9.092, 4.763, 18.91]]}, "structure_after_r2SCAN": {"cell_angstrom": [10.5, 10.5, 28.0], "elements": "O O O Si O O Si Si O O O O O O Si O O Si Si O O O Si O O Si Si Si Si O O O Si Si O O O O O O O O O Si O Si O O O O O O Si Si Si O Si O Si O Si O O Si O Si Si O O O O O O O Hf O O O Hf O O O Hf O O O O Hf Hf Hf O Hf Hf Hf O Hf Hf O Hf O Hf Hf O O O Hf Hf O O O O O Hf O O O Hf O O O Hf Hf O Hf O Hf Hf O O O O O O O O O Hf O O O O O O O Gd O O Gd Gd O Gd O O O", "tags": "0010101110110011100001100000111101010111100011001100110001111111000011002121222112111212221121211121112122122111121222122221211111122211222212121111111111", "positions_angstrom": [[1.993, 1.491, 8.985], [4.124, 2.274, 7.588], [8.601, 8.823, 10.13], [9.264, 4.665, 6.064], [7.994, 0.37, 13.076], [5.684, 2.677, 5.557], [4.777, 9.976, 9.617], [3.778, 4.053, 11.288], [8.263, 0.897, 10.372], [8.797, 4.752, 7.618], [8.596, 8.704, 14.776], [1.021, 5.768, 9.839], [2.145, 7.383, 8.048], [10.11, 0.345, 8.74], [6.481, 5.444, 10.618], [10.133, 9.12, 12.642], [3.492, 3.599, 9.795], [0.971, 0.713, 7.977], [4.201, 2.12, 5.982], [4.209, 0.537, 5.62], [8.827, 8.846, 6.073], [3.89, 2.667, 12.232], [8.71, 10.246, 9.332], [0.707, 1.694, 6.695], [6.186, 9.282, 6.053], [2.077, 8.446, 6.815], [9.853, 7.606, 6.383], [4.667, 9.713, 6.441], [4.765, 1.342, 11.706], [6.583, 6.973, 10.155], [7.732, 5.051, 11.591], [6.587, 4.573, 9.244], [0.854, 7.152, 9.013], [8.931, 3.974, 11.395], [7.365, 2.613, 7.687], [5.089, 4.991, 11.373], [4.688, 10.034, 8.029], [3.818, 8.961, 10.446], [2.062, 9.403, 12.222], [0.751, 8.321, 10.168], [4.418, 0.019, 12.601], [10.065, 7.369, 8.009], [2.804, 2.816, 5.409], [7.881, 3.848, 8.605], [4.436, 0.988, 10.169], [7.8, 1.315, 11.835], [1.689, 9.894, 7.42], [1.978, 3.761, 7.686], [10.381, 4.522, 11.795], [7.0, 8.31, 12.33], [3.549, 8.567, 6.14], [7.71, 10.076, 8.077], [3.635, 9.094, 12.08], [1.093, 5.514, 11.453], [2.926, 2.761, 8.555], [8.186, 3.61, 5.39], [1.425, 3.113, 6.301], [6.23, 9.602, 10.162], [10.034, 9.203, 14.299], [6.881, 9.365, 16.877], [7.142, 8.386, 10.782], [8.653, 2.657, 12.315], [6.266, 1.868, 11.806], [0.819, 8.453, 11.801], [9.304, 6.249, 5.647], [7.235, 2.443, 6.065], [7.643, 9.903, 6.466], [7.726, 0.898, 5.774], [8.871, 3.492, 9.843], [2.511, 4.825, 11.923], [0.268, 4.088, 5.73], [0.856, 7.983, 5.832], [8.543, 4.2, 22.422], [10.355, 0.27, 14.875], [1.999, 2.447, 22.046], [9.626, 2.255, 16.795], [8.541, 0.701, 22.417], [0.528, 9.448, 20.66], [9.914, 7.698, 20.947], [4.394, 0.759, 18.803], [9.699, 9.483, 17.037], [0.526, 2.45, 20.658], [5.745, 7.668, 17.227], [1.723, 9.548, 16.836], [1.895, 4.232, 18.132], [3.25, 9.455, 20.462], [4.403, 7.727, 18.843], [2.0, 9.448, 22.048], [2.0, 5.947, 22.041], [7.25, 5.948, 22.049], [6.886, 5.652, 17.225], [2.981, 2.443, 18.294], [4.666, 7.7, 20.944], [3.096, 9.501, 18.302], [3.294, 7.7, 22.414], [8.264, 9.409, 18.393], [8.582, 6.025, 18.309], [7.264, 7.644, 18.615], [7.247, 2.447, 22.046], [2.114, 4.681, 15.166], [8.433, 2.34, 18.403], [0.452, 4.093, 16.163], [0.851, 0.699, 22.474], [6.861, 2.852, 17.28], [3.294, 4.197, 22.412], [9.914, 0.698, 20.946], [0.472, 0.63, 17.037], [6.103, 7.702, 22.474], [5.776, 2.447, 20.656], [7.206, 0.676, 18.553], [1.883, 0.803, 18.544], [4.297, 2.378, 16.712], [5.799, 0.678, 17.087], [3.252, 5.95, 20.458], [10.094, 5.928, 16.844], [5.778, 5.95, 20.66], [4.661, 0.697, 20.946], [0.853, 4.201, 22.472], [1.939, 7.466, 18.138], [8.502, 9.448, 20.463], [7.249, 9.448, 22.046], [9.912, 4.199, 20.947], [8.544, 7.698, 22.42], [5.494, 4.245, 16.873], [0.853, 7.696, 22.472], [3.023, 5.856, 18.433], [0.41, 7.888, 16.887], [9.88, 3.693, 14.679], [4.21, 6.03, 16.846], [4.463, 9.527, 16.886], [6.522, 0.97, 15.276], [8.5, 5.948, 20.464], [0.528, 5.948, 20.652], [6.102, 4.198, 22.471], [9.728, 0.724, 18.838], [9.739, 7.683, 18.796], [4.665, 4.198, 20.942], [6.1, 0.698, 22.472], [3.247, 2.444, 20.459], [3.293, 0.7, 22.422], [4.47, 4.168, 18.743], [8.498, 2.452, 20.462], [5.637, 7.467, 15.255], [5.78, 9.449, 20.653], [8.676, 1.829, 14.701], [1.041, 6.893, 12.268], [0.616, 8.13, 14.933], [3.949, 6.325, 14.539], [3.231, 2.872, 14.787], [4.912, 4.298, 14.921], [6.663, 9.242, 14.242], [1.69, 2.266, 16.371], [4.085, 7.868, 12.959], [9.297, 4.179, 18.815]]}, "run_times": ["melt and quench of 2 cells with the learned potential PET-MAD, 64 runs (154 atoms): 1,945 to 4,539 s each on 4 vCPUs (AMD EPYC, Intel Xeon).", "r²SCAN relaxation in VASP, 128 runs (154 atoms): 628 to 22,147 s each on 16 vCPUs (AMD EPYC, Intel Xeon).", "HSE06 single point in VASP, 4 runs (154 atoms): 990 to 1,889 s each on 16 vCPUs (AMD EPYC)."]}